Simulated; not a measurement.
{"formula": "KP4N7", "space_group": "Pnma", "property": "dielectric response", "method": {"name": "r²SCAN perturbation theory, at 0 K", "program": "dft", "known_error": "In our tests against measurements, in r²SCAN, electronic permittivities of main-group and closed-shell compounds were typically 4% too high (65 crystals), and static ones under 20 were 4% off (85, mostly measured at room temperature)."}, "notes": ["The indices and the reflectance, at normal incidence, hold well below the gap and above the vibrations, and the polarisability is by Clausius and Mossotti's relation. A single permittivity is a mean over directions, and the single index and the reflectance follow from the mean electronic permittivity. The principal indices are listed lowest first, and the birefringence is their spread.", "Tensors have x along a and y in the plane of a and b, and a Born tensor is that of the atom at its site's listed position, with a row for each direction of the field. An element's sites are numbered in the structure's order.", "The listed frequencies are harmonic, at Γ and transverse, with each degenerate set given once. Stability away from Γ wasn't calculated.", "The remaining notes are on the crystal's structure and ground state.", "The gap in r²SCAN is typically 20 to 30% too narrow, by our tests."], "values": {"static_permittivity": 8.51, "electronic_permittivity": 3.84, "ionic_permittivity": 4.67, "refractive_index": 1.96, "principal_refractive_indices": [1.95, 1.963, 1.968], "birefringence": 0.018, "reflectance_below_the_gap": 0.105, "electronic_polarisability_Å3_per_formula_unit": 16.4, "static_permittivity_tensor": [[9.12, 0, 0], [0, 8.01, 0], [0, 0, 8.41]], "electronic_permittivity_tensor": [[3.87, 0, 0], [0, 3.85, 0], [0, 0, 3.8]], "born_charges_e": [{"site": "K", "mean": 1.26, "tensor": [[1.26, 0, -0.03], [0, 1.31, 0], [-0.04, 0, 1.22]]}, {"site": "P1", "mean": 4.18, "tensor": [[3.98, -0.24, -0.49], [0.76, 4.84, 0.77], [0.09, -0.1, 3.71]]}, {"site": "P2", "mean": 3.85, "tensor": [[4.21, -0.55, 0.23], [-0.06, 3.25, -0.03], [-0.12, -0.3, 4.08]]}, {"site": "N1", "mean": -2.53, "tensor": [[-1.51, 0, 0.06], [0, -4.67, 0], [0.11, 0, -1.42]]}, {"site": "N2", "mean": -2.48, "tensor": [[-3.4, 1.25, 0.27], [1.03, -2.39, 0.06], [0.27, 0, -1.65]]}, {"site": "N3", "mean": -2.38, "tensor": [[-1.72, 0.38, 0.43], [0.16, -2.3, -1.01], [0.38, -0.98, -3.13]]}, {"site": "N4", "mean": -2.53, "tensor": [[-2.95, 0.59, 0.54], [0.46, -1.73, 0.43], [0.12, 0.65, -2.91]]}], "infrared_active_frequencies_cm-1": [109, 110, 113, 117, 120, 131, 205, 210, 218, 250, 289, 307, 330, 332, 354, 385, 390, 405, 411, 447, 458, 461, 482, 483, 497, 498, 499, 529, 592, 650, 663, 720, 750, 755, 761, 786, 791, 826, 858, 878, 890, 895, 915, 949, 951, 1185, 1208, 1208, 1257, 1313, 1332, 1339], "permittivity_that_each_adds": [0.11, 0.08, 0.4, 0.0, 0.34, 0.36, 0.01, 0.0, 0.0, 0.01, 0.02, 0.01, 0.01, 0.09, 0.04, 0.06, 0.0, 0.05, 0.02, 0.04, 0.06, 0.15, 0.36, 0.31, 0.01, 0.26, 0.0, 0.13, 0.02, 0.02, 0.05, 0.06, 0.02, 0.0, 0.02, 0.1, 0.01, 0.3, 0.0, 0.0, 0.01, 0.35, 0.14, 0.07, 0.03, 0.31, 0.02, 0.1, 0.12, 0.0, 0.02, 0.0], "other_optical_frequencies_cm-1": [93, 99, 106, 109, 113, 115, 123, 127, 129, 134, 152, 163, 170, 172, 175, 192, 205, 210, 224, 255, 274, 289, 305, 324, 331, 335, 338, 349, 361, 365, 380, 385, 391, 415, 417, 421, 431, 459, 466, 472, 476, 479, 480, 493, 504, 507, 517, 528, 558, 571, 589, 600, 620, 625, 703, 704, 726, 744, 761, 793, 793, 820, 821, 828, 846, 850, 854, 859, 868, 924, 925, 925, 944, 947, 969, 1025, 1176, 1183, 1188, 1191, 1192, 1197, 1221, 1239, 1244, 1251, 1293, 1339, 1349], "highest_polar_longitudinal_frequency_cm-1": 1360}, "structure": {"cell": {"a": 9.86, "b": 12.261, "c": 4.674}, "sites": [["K", "4c", 0.1522, 0.25, 0.238], ["P", "8d", 0.0883, 0.6307, 0.212], ["P", "8d", 0.1564, 0.0005, 0.7193], ["N", "4c", 0.3664, 0.25, 0.797], ["N", "8d", 0.0617, 0.1035, 0.6807], ["N", "8d", 0.1118, 0.6065, 0.8795], ["N", "8d", 0.199, 0.5424, 0.3821]], "relaxed_in": "r²SCAN", "starting_structure": "a calculated one from the Materials Project"}, "ground_state": {"method": "r²SCAN", "program": "dft", "energy_above_hull_meV_per_atom": 0, "magnetic_order": "none"}, "notes_on_the_results": {"notes": ["Of the 4.67 that the ions add to the mean permittivity, 0.40 comes from the vibration at 113 cm⁻¹ (kinetic energy 87% K). The lowest vibration that adds 0.1 or more is at 109 cm⁻¹ (96% K), and adds 0.11. The polar vibrations' mean frequency, weighted by what each adds and taken over inverse squares, is 214 cm⁻¹.", "The lowest optical vibration's kinetic energy is 89% K, and the highest one's 78% N and 22% P.", "The structure's symmetry forbids piezoelectricity."]}, "run_times": {"this_property": ["r²SCAN DFPT Γ-point phonons, permittivity and Born charges with their ground state (48 atoms, 16 k-points, further k-points of its own for the field's response): 99 s on 16 vCPUs (AMD EPYC)."]}}